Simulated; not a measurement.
{"series": "dissociative adsorption, as the reaction changes (crystal: Si; face: (001)-2×1; cover of the other sites: none; at whichever two nearby dimer atoms give the lowest path (bare Si and bare Si))", "what_changes": "the reaction", "about": "These values are gathered from the members' own records, and the series may have further members that aren't given here. A pair of members is compared in the methods that have both. The methods disagree on it if two put it in opposite orders, each by more than any stated margin, and it's otherwise too close to tell if one is within that margin. Signs are counted likewise. A percentage is null where the mean size is within the margin. Agreement between methods doesn't show that they're right.", "quantities": [{"quantity": "the barrier from the lowest earlier minimum on the surface to the saddle, in eV"}, {"quantity": "the largest rise on the whole way from the reactants to the products, any desorption included, in eV"}, {"quantity": "the saddle's energy from the gas, in eV"}, {"quantity": "the reaction energy, in eV", "methods_and_checks": ["Plane-wave PAW DFT on slabs in the DFT code, with no zero-point terms. A learned potential proposed the structures, r²SCAN+rVV10 converged them, and any other method is a single point on those. This sort of step missed our check against measurements. Against 3 measured activation energies of hydrides' and HCl's sticking on Si(001) and Ge(001), with zero-point terms added and the lowest of our mechanisms for each, r²SCAN+rVV10 was off by 0.33 eV on average (98% of their mean size), and too low in each. On the same structures the error was 0.26 eV (77%) in HSE06-D3(BJ), 0.21 eV (62%) in rev-vdW-DF2, 0.19 eV (57%) in RPBE. An apparent activation energy of sticking is only a rough measure of the saddle's energy from the gas. RPBE has no dispersion term, so can put a state that dispersion binds, as it does a large adsorbed molecule, far too high. The methods' agreement is therefore also counted without it."], "members": [{"member": "AsCl₃(g) → AsCl₂* + Cl*", "note": "Its own record lists a doubt.", "r²SCAN+rVV10": -3.28, "HSE06-D3(BJ)": -3.49, "rev-vdW-DF2": -3.03, "RPBE": -2.11}, {"member": "BCl₃(g) → BCl₂* + Cl*", "note": "Its own record lists a doubt.", "r²SCAN+rVV10": -2.36, "HSE06-D3(BJ)": -2.45, "rev-vdW-DF2": -2.16, "RPBE": -1.51}, {"member": "B₂H₆(g) → BH₃* + BH₃*", "note": "Its own record lists a doubt. Its barrier is out of a deeper well, in which a bond has already changed.", "r²SCAN+rVV10": -1.37, "HSE06-D3(BJ)": -1.31, "rev-vdW-DF2": -1.2, "RPBE": -0.72}, {"member": "Ga(CH₃)₃(g) → Ga(CH₃)₂* + CH₃*", "r²SCAN+rVV10": -2.86, "HSE06-D3(BJ)": -2.98, "rev-vdW-DF2": -2.64, "RPBE": -1.94}, {"member": "Ga(C₂H₅)₃(g) → Ga(C₂H₅)₂* + C₂H₅*", "note": "Its own record lists a doubt. In its lowest product a fragment is also bonded to a further atom of the surface, and other members may have missed such a form.", "r²SCAN+rVV10": -3.28, "HSE06-D3(BJ)": -3.35, "rev-vdW-DF2": -3.02, "RPBE": -1.75}, {"member": "GaCl₃(g) → GaCl₂* + Cl*", "note": "Its own record lists a doubt.", "r²SCAN+rVV10": -2.95, "HSE06-D3(BJ)": -3.06, "rev-vdW-DF2": -2.81, "RPBE": -2.03}, {"member": "GeCl₄(g) → GeCl₃* + Cl*", "note": "Its own record says why its value may be off, so it's left out here."}, {"member": "GeH₃Cl(g) → GeH₃* + Cl*", "note": "Its own record lists a doubt.", "r²SCAN+rVV10": -2.73, "HSE06-D3(BJ)": -2.81, "rev-vdW-DF2": -2.51, "RPBE": -1.99}, {"member": "GeH₃SiH₃(g) → GeH₃* + SiH₃*", "note": "Its own record lists a doubt.", "r²SCAN+rVV10": -2.57, "HSE06-D3(BJ)": -2.75, "rev-vdW-DF2": -2.36, "RPBE": -1.76}, {"member": "Ge₂H₆(g) → GeH₃* + GeH₃*", "note": "Its own record lists a doubt.", "r²SCAN+rVV10": -2.57, "HSE06-D3(BJ)": -2.76, "rev-vdW-DF2": -2.36, "RPBE": -1.74}, {"member": "InCl₃(g) → InCl₂* + Cl*", "note": "Other bonds changed too, so its value isn't this step's."}, {"member": "P(SiH₃)₃(g) → P(SiH₃)₂* + SiH₃*", "note": "Its own record lists a doubt.", "r²SCAN+rVV10": -2.82, "HSE06-D3(BJ)": -3.22, "rev-vdW-DF2": -2.67, "RPBE": -1.45}, {"member": "PCl₃(g) → PCl₂* + Cl*", "note": "Its own record lists a doubt.", "r²SCAN+rVV10": -3.13, "HSE06-D3(BJ)": -3.31, "rev-vdW-DF2": -2.88, "RPBE": -2.02}, {"member": "PH₂C(CH₃)₃(g) → PH₂* + C(CH₃)₃*", "r²SCAN+rVV10": -2.82, "HSE06-D3(BJ)": -2.97, "rev-vdW-DF2": -2.58, "RPBE": -1.59}, {"member": "SbCl₃(g) → SbCl₂* + Cl*", "r²SCAN+rVV10": -3.16, "HSE06-D3(BJ)": -3.4, "rev-vdW-DF2": -2.94, "RPBE": -1.94}, {"member": "Si(SiH₃)₄(g) → Si(SiH₃)₃* + SiH₃*", "note": "Its own record lists a doubt.", "r²SCAN+rVV10": -3.07, "HSE06-D3(BJ)": -3.43, "rev-vdW-DF2": -2.87, "RPBE": -1.52}, {"member": "SiCl₄(g) → SiCl₃* + Cl*", "r²SCAN+rVV10": -2.57, "HSE06-D3(BJ)": -2.8, "rev-vdW-DF2": -2.43, "RPBE": -1.6}, {"member": "SiF₄(g) → SiF₃* + F*", "r²SCAN+rVV10": -1.81, "HSE06-D3(BJ)": -1.85, "rev-vdW-DF2": -1.68, "RPBE": -1.3}, {"member": "SiHCl₃(g) → SiHCl₂* + Cl*", "note": "Its own record lists a doubt.", "r²SCAN+rVV10": -2.44, "HSE06-D3(BJ)": -2.65, "rev-vdW-DF2": -2.29, "RPBE": -1.52}, {"member": "SiH₂Br₂(g) → SiH₂Br* + Br*", "r²SCAN+rVV10": -2.58, "HSE06-D3(BJ)": -2.79, "rev-vdW-DF2": -2.42, "RPBE": -1.63}, {"member": "SiH₂Cl₂(g) → SiH₂Cl* + Cl*", "note": "Its own record lists a doubt.", "r²SCAN+rVV10": -2.38, "HSE06-D3(BJ)": -2.53, "rev-vdW-DF2": -2.2, "RPBE": -1.54}, {"member": "SiH₂I₂(g) → SiH₂I* + I*", "note": "Its own record lists a doubt.", "r²SCAN+rVV10": -2.99, "HSE06-D3(BJ)": -3.3, "rev-vdW-DF2": -2.8, "RPBE": -1.88}, {"member": "SiH₃CH₃(g) → SiH₃* + CH₃*", "r²SCAN+rVV10": -2.34, "HSE06-D3(BJ)": -2.43, "rev-vdW-DF2": -2.13, "RPBE": -1.63}, {"member": "SiH₃Cl(g) → SiH₃* + Cl*", "note": "Its own record lists a doubt.", "r²SCAN+rVV10": -2.33, "HSE06-D3(BJ)": -2.43, "rev-vdW-DF2": -2.14, "RPBE": -1.66}, {"member": "Si₂Cl₆(g) → SiCl₃* + SiCl₃*", "r²SCAN+rVV10": -2.91, "HSE06-D3(BJ)": -3.28, "rev-vdW-DF2": -2.72, "RPBE": -1.37}, {"member": "Si₂Cl₆(g) → Si₂Cl₅* + Cl*", "note": "Its own record lists a doubt.", "r²SCAN+rVV10": -2.75, "HSE06-D3(BJ)": -3.09, "rev-vdW-DF2": -2.62, "RPBE": -1.43}, {"member": "Si₂H₆(g) → SiH₃* + SiH₃*", "note": "Its own record lists a doubt.", "r²SCAN+rVV10": -2.56, "HSE06-D3(BJ)": -2.72, "rev-vdW-DF2": -2.36, "RPBE": -1.76}, {"member": "Si₃H₈(g) → Si₂H₅* + SiH₃*", "note": "Its own record lists a doubt.", "r²SCAN+rVV10": -2.81, "HSE06-D3(BJ)": -3.04, "rev-vdW-DF2": -2.6, "RPBE": -1.7}, {"member": "Si₄H₁₀(g) → Si₂H₅* + Si₂H₅*", "note": "Its own record lists a doubt.", "r²SCAN+rVV10": -2.96, "HSE06-D3(BJ)": -3.26, "rev-vdW-DF2": -2.75, "RPBE": -1.52}, {"member": "SnCl₄(g) → SnCl₃* + Cl*", "r²SCAN+rVV10": -3.57, "HSE06-D3(BJ)": -3.79, "rev-vdW-DF2": -3.46, "RPBE": -2.42}], "agreement": {"margin": 0.03, "all methods but RPBE": {"on_each_member's_sign": {"agree": 28, "disagree": 0}, "on_each_pair's_order": {"agree": 335, "disagree": 11, "too_close_to_tell": 32}}, "all methods": {"on_each_member's_sign": {"agree": 28, "disagree": 0}, "on_each_pair's_order": {"agree": 228, "disagree": 109, "too_close_to_tell": 41}}, "HSE06-D3(BJ) against r²SCAN+rVV10": {"on_each_member's_sign": {"agree": 28, "disagree": 0}, "on_each_pair's_order": {"agree": 336, "disagree": 10, "too_close_to_tell": 32}, "mean_difference": -0.189, "mean_absolute_difference_as_percent_of_the_mean_size": 7.1, "mean_absolute_difference_in_changes_between_members_as_percent_of_their_mean_size": 25.2}, "rev-vdW-DF2 against r²SCAN+rVV10": {"on_each_member's_sign": {"agree": 28, "disagree": 0}, "on_each_pair's_order": {"agree": 349, "disagree": 1, "too_close_to_tell": 28}, "mean_difference": 0.191, "mean_absolute_difference_as_percent_of_the_mean_size": 7.0, "mean_absolute_difference_in_changes_between_members_as_percent_of_their_mean_size": 9.3}, "RPBE against r²SCAN+rVV10": {"on_each_member's_sign": {"agree": 28, "disagree": 0}, "on_each_pair's_order": {"agree": 247, "disagree": 89, "too_close_to_tell": 42}, "mean_difference": 1.03, "mean_absolute_difference_as_percent_of_the_mean_size": 38.1, "mean_absolute_difference_in_changes_between_members_as_percent_of_their_mean_size": 68.2}}}, {"quantity": "the adsorption energy, in eV", "methods_and_checks": ["Plane-wave PAW DFT on slabs in the DFT code, with no zero-point terms. A learned potential proposed the structures, r²SCAN+rVV10 converged them, and any other method is a single point on those. This sort of step missed our check against measurements. Against 3 measured activation energies of hydrides' and HCl's sticking on Si(001) and Ge(001), with zero-point terms added and the lowest of our mechanisms for each, r²SCAN+rVV10 was off by 0.33 eV on average (98% of their mean size), and too low in each. On the same structures the error was 0.26 eV (77%) in HSE06-D3(BJ), 0.21 eV (62%) in rev-vdW-DF2, 0.19 eV (57%) in RPBE. An apparent activation energy of sticking is only a rough measure of the saddle's energy from the gas. RPBE has no dispersion term, so can put a state that dispersion binds, as it does a large adsorbed molecule, far too high. The methods' agreement is therefore also counted without it."], "members": [{"member": "BCl₃(g) → BCl₂* + Cl*", "note": "Its own record lists a doubt.", "r²SCAN+rVV10": -1.13, "HSE06-D3(BJ)": -1.28, "rev-vdW-DF2": -1.12, "RPBE": -0.32}, {"member": "B₂H₆(g) → BH₃* + BH₃*", "note": "Its own record lists a doubt. Its barrier is out of a deeper well, in which a bond has already changed.", "r²SCAN+rVV10": -0.41, "HSE06-D3(BJ)": -0.48, "rev-vdW-DF2": -0.38, "RPBE": 0.14}, {"member": "Ga(CH₃)₃(g) → Ga(CH₃)₂* + CH₃*", "r²SCAN+rVV10": -0.52, "HSE06-D3(BJ)": -0.55, "rev-vdW-DF2": -0.48, "RPBE": 0.21}, {"member": "Ga(C₂H₅)₃(g) → Ga(C₂H₅)₂* + C₂H₅*", "note": "Its own record lists a doubt. In its lowest product a fragment is also bonded to a further atom of the surface, and other members may have missed such a form.", "r²SCAN+rVV10": -1.19, "HSE06-D3(BJ)": -1.33, "rev-vdW-DF2": -1.14, "RPBE": 0.08}, {"member": "GeCl₄(g) → GeCl₃* + Cl*", "note": "Its own record lists a doubt.", "r²SCAN+rVV10": -0.45, "HSE06-D3(BJ)": -0.65, "rev-vdW-DF2": -0.47, "RPBE": 0.26}, {"member": "GeH₃Cl(g) → GeH₃* + Cl*", "note": "Its own record lists a doubt.", "r²SCAN+rVV10": -0.7, "HSE06-D3(BJ)": -0.86, "rev-vdW-DF2": -0.67, "RPBE": 0.08}, {"member": "GeH₃SiH₃(g) → GeH₃* + SiH₃*", "note": "Its own record lists a doubt.", "r²SCAN+rVV10": -0.71, "HSE06-D3(BJ)": -0.91, "rev-vdW-DF2": -0.68, "RPBE": 0.06}, {"member": "Ge₂H₆(g) → GeH₃* + GeH₃*", "note": "Its own record lists a doubt.", "r²SCAN+rVV10": -0.71, "HSE06-D3(BJ)": -0.92, "rev-vdW-DF2": -0.67, "RPBE": 0.06}, {"member": "P(SiH₃)₃(g) → P(SiH₃)₂* + SiH₃*", "note": "Its own record lists a doubt.", "r²SCAN+rVV10": -1.72, "HSE06-D3(BJ)": -2.12, "rev-vdW-DF2": -1.63, "RPBE": -0.47}, {"member": "PCl₃(g) → PCl₂* + Cl*", "note": "Its own record lists a doubt.", "r²SCAN+rVV10": -0.99, "HSE06-D3(BJ)": -1.19, "rev-vdW-DF2": -0.82, "RPBE": 0.02}, {"member": "PH₂C(CH₃)₃(g) → PH₂* + C(CH₃)₃*", "r²SCAN+rVV10": -1.95, "HSE06-D3(BJ)": -2.14, "rev-vdW-DF2": -1.74, "RPBE": -0.77}, {"member": "SbCl₃(g) → SbCl₂* + Cl*", "r²SCAN+rVV10": -0.83, "HSE06-D3(BJ)": -0.98, "rev-vdW-DF2": -0.75, "RPBE": 0.03}, {"member": "Si(SiH₃)₄(g) → Si(SiH₃)₃* + SiH₃*", "note": "Its own record lists a doubt.", "r²SCAN+rVV10": -0.95, "HSE06-D3(BJ)": -1.29, "rev-vdW-DF2": -0.92, "RPBE": 0.21}, {"member": "SiCl₄(g) → SiCl₃* + Cl*", "r²SCAN+rVV10": -0.41, "HSE06-D3(BJ)": -0.61, "rev-vdW-DF2": -0.42, "RPBE": 0.26}, {"member": "SiF₄(g) → SiF₃* + F*", "r²SCAN+rVV10": -0.32, "HSE06-D3(BJ)": -0.37, "rev-vdW-DF2": -0.27, "RPBE": 0.09}, {"member": "SiHCl₃(g) → SiHCl₂* + Cl*", "note": "Its own record lists a doubt.", "r²SCAN+rVV10": -0.4, "HSE06-D3(BJ)": -0.54, "rev-vdW-DF2": -0.39, "RPBE": 0.16}, {"member": "SiH₂Br₂(g) → SiH₂Br* + Br*", "r²SCAN+rVV10": -0.62, "HSE06-D3(BJ)": -0.86, "rev-vdW-DF2": -0.62, "RPBE": 0.19}, {"member": "SiH₂Cl₂(g) → SiH₂Cl* + Cl*", "note": "Its own record lists a doubt.", "r²SCAN+rVV10": -0.46, "HSE06-D3(BJ)": -0.59, "rev-vdW-DF2": -0.43, "RPBE": 0.08}, {"member": "SiH₂I₂(g) → SiH₂I* + I*", "note": "Its own record lists a doubt.", "r²SCAN+rVV10": -0.78, "HSE06-D3(BJ)": -1.08, "rev-vdW-DF2": -0.77, "RPBE": 0.04}, {"member": "SiH₃CH₃(g) → SiH₃* + CH₃*", "r²SCAN+rVV10": -0.61, "HSE06-D3(BJ)": -0.73, "rev-vdW-DF2": -0.55, "RPBE": 0.07}, {"member": "SiH₃Cl(g) → SiH₃* + Cl*", "note": "Its own record lists a doubt.", "r²SCAN+rVV10": -0.52, "HSE06-D3(BJ)": -0.69, "rev-vdW-DF2": -0.53, "RPBE": 0.17}, {"member": "Si₂Cl₆(g) → Si₂Cl₅* + Cl*", "note": "Its own record lists a doubt.", "r²SCAN+rVV10": -0.58, "HSE06-D3(BJ)": -0.95, "rev-vdW-DF2": -0.62, "RPBE": 0.52}, {"member": "Si₂H₆(g) → SiH₃* + SiH₃*", "note": "Its own record lists a doubt.", "r²SCAN+rVV10": -0.63, "HSE06-D3(BJ)": -0.83, "rev-vdW-DF2": -0.6, "RPBE": 0.14}, {"member": "Si₃H₈(g) → Si₂H₅* + SiH₃*", "note": "Its own record lists a doubt.", "r²SCAN+rVV10": -0.78, "HSE06-D3(BJ)": -1.05, "rev-vdW-DF2": -0.78, "RPBE": 0.2}, {"member": "Si₄H₁₀(g) → Si₂H₅* + Si₂H₅*", "note": "Its own record lists a doubt.", "r²SCAN+rVV10": -0.98, "HSE06-D3(BJ)": -1.29, "rev-vdW-DF2": -0.94, "RPBE": 0.18}], "agreement": {"margin": 0.03, "all methods but RPBE": {"on_each_member's_sign": {"agree": 25, "disagree": 0}, "on_each_pair's_order": {"agree": 264, "disagree": 10, "too_close_to_tell": 26}}, "all methods": {"on_each_member's_sign": {"agree": 3, "disagree": 20, "too_close_to_tell": 2}, "on_each_pair's_order": {"agree": 162, "disagree": 76, "too_close_to_tell": 62}}, "HSE06-D3(BJ) against r²SCAN+rVV10": {"on_each_member's_sign": {"agree": 25, "disagree": 0}, "on_each_pair's_order": {"agree": 266, "disagree": 10, "too_close_to_tell": 24}, "mean_difference": -0.198, "mean_absolute_difference_as_percent_of_the_mean_size": 25.5, "mean_absolute_difference_in_changes_between_members_as_percent_of_their_mean_size": 25.7}, "rev-vdW-DF2 against r²SCAN+rVV10": {"on_each_member's_sign": {"agree": 25, "disagree": 0}, "on_each_pair's_order": {"agree": 276, "disagree": 1, "too_close_to_tell": 23}, "mean_difference": 0.0384, "mean_absolute_difference_as_percent_of_the_mean_size": 5.8, "mean_absolute_difference_in_changes_between_members_as_percent_of_their_mean_size": 13.3}, "RPBE against r²SCAN+rVV10": {"on_each_member's_sign": {"agree": 3, "disagree": 20, "too_close_to_tell": 2}, "on_each_pair's_order": {"agree": 179, "disagree": 60, "too_close_to_tell": 61}, "mean_difference": 0.842, "mean_absolute_difference_as_percent_of_the_mean_size": 108.7, "mean_absolute_difference_in_changes_between_members_as_percent_of_their_mean_size": 65.7}}}]}